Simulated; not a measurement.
{"property": "adsorption energy", "adsorbate": "C6H6", "adsorbate_name": "benzene", "adsorbate_formula": "C6H6", "surface": "bare C54-TiSi₂(001)", "series": ["Adsorption of substituted benzenes on bare C54-TiSi₂(001), changing the substituent", "Adsorption of aromatic rings on bare C54-TiSi₂(001), changing the ring", "Adsorption of C6H6 on bare silicides and aluminides, changing the compound"], "definition": "The energy of the slab with one adsorbate, less those of the relaxed clean slab and the free adsorbate, so that a negative one means binding. It has no zero-point, thermal or spin–orbit term.", "method": "Plane-wave PAW DFT, with a dipole correction and Gaussian smearing of 0.2 eV, extrapolated to none. r²SCAN+rVV10 relaxed the slabs at a cutoff of 570 eV with a shifted 2×2 mesh, and their energies are single points with a Γ-centred 3×3 mesh. rev-vdW-DF2, vdW-DF2 and optB88-vdW each relaxed the lowest structure and its references again, with no search of its own (so a looser form may be lower in it) and with the slab scaled to its own lattice, at 510 eV (570 for vdW-DF2 and optB88-vdW). The free adsorbate is in a box, at Γ with 0.01 eV of smearing, relaxed from a conformer that the learned potential OrbMol chose. The DFT code's cutoffs are the middle of a smooth edge, and its single points have its search for lower electronic states. The slab's runs have no spin.", "slab": "The slab was cut from the bulk crystal, with 4 atomic layers. The lowest 2 are held at the bulk's places. Its cell has 32 Ti and 64 Si, and one adsorbate on one side, which is 0.64 per nm².", "search": "The learned potential PET-MAD with D3 and another learned potential proposed poses from 240 starts and 64 further moves. DFT took a few steps in 10 trials, and went on to relax 4. The search was for the whole molecule, and didn't look for its reactions, whose products may lie much lower. Starts were put in contact, so a barrier may lie between the gas and a structure here.", "known_errors": "This sort of face wasn't checked against measurements. On others r²SCAN+rVV10 mostly bound small adsorbates too strongly, with mean errors of 23% for atoms, radicals and CO on bare metals, 31% for other molecules there and 41% on bare conducting compounds. Against the RPA on its own structures, on Cu, Ru, Mo and TiN, r²SCAN+rVV10 bound molecules more strongly by 0.42 eV on average (44%, in 38 cases), and atoms and radicals by 0.45 eV (12%, in 17). rev-vdW-DF2 did so by 21% and 13%. In 70 random cases, two searches that were at least as thorough as this one differed by over 0.05 eV in five (by up to 1.2 eV, or about 50%), and in a sixth only one of them found a minimum with the molecule whole. So a lower structure is missed in a few per cent or more. In 25 cases, 1.3 to 2 times the area moved the energy by 0.02 eV on average (1%), and 0.19 at most. On ten metallic faces two more held layers moved CO's and O's energies by 0.06 eV on average (2%), and by 0.13 at most.", "notes": ["This four-layer slab takes a slight (2×1) distortion, which is calculated and not a measured one.", "The energies here count from a higher, metastable form."], "adsorption_energy_eV": {"r²SCAN+rVV10": -0.75, "rev-vdW-DF2": -0.7, "vdW-DF2": null, "optB88-vdW": null}, "why_null": {"vdW-DF2": "The slab doesn't keep its form in that functional, where atoms of the clean one moved by up to 1.0 Å.", "optB88-vdW": "The slab doesn't keep its form in that functional, where atoms of the clean one moved by up to 1.0 Å."}, "agreement": "The 2 functionals agree on the sign. They span 0.05 eV, or 7% of r²SCAN+rVV10's value.", "log10_of_the_desorption_rate_per_s": {"about": "Only an estimate, which takes the binding energy for the barrier. Its prefactor of 1e16 per second is assumed, and could be off by two or three powers of ten. Each 0.1 eV of error in the energy is about another, and r²SCAN+rVV10 mostly binds too strongly, so the true rate is probably higher, and may lie outside the range. A reaction may come first.", "150 °C": {"r²SCAN+rVV10": 7, "range_over_the_functionals": [7, 8]}, "300 °C": {"r²SCAN+rVV10": 9, "range_over_the_functionals": [9, 10]}}, "in_r²SCAN+rVV10": {"geometry": {"about": "A bond here is a distance within 0.4 Å of the sum of two covalent radii, or 0.3 Å with H, and a partial one within about 0.7 Å.", "binding": "Its C is near enough to the surface's Ti for a long or partial bond.", "bonds_to_the_surface": {"adsorbate C (which had bonds to 2 C and 1 H) to surface Ti": {"ang": [2.77], "bond_index_ICOBI": [0.09]}}, "height_of_its_lowest_C_over_the_outermost_Si_and_Ti_ang": 2.83, "angles_free_and_adsorbed_deg": {"at its bonded C": [[120.0, 120.0, 120.0], [119.8, 119.9, 120.1]]}, "largest_move_in_the_slab_but_for_H_ang": {"Ti": 0.09}, "shortest_distance_to_its_periodic_images_ang": 7.62}, "parts_of_the_energy_eV": {"straining_the_slab": 0.04, "straining_the_adsorbate": 0.01, "joining_the_two_in_those_shapes": -0.8}, "rVV10's_term_within_the_whole_eV": -0.38, "bader_charges_e": {"net_on_the_adsorbate's_atoms": -0.05, "at_its_closest_bonds_before_and_after": {"adsorbate C (which had bonds to 2 C and 1 H)": [-0.01, -0.13], "surface Ti": [1.23, 1.27]}}, "dipole_of_the_free_adsorbate_debye": 0.0, "work_function_clean_and_covered_eV": [3.84, 3.53], "d_band_centre_of_the_clean_site_from_the_fermi_level_eV": {"Ti": 0.97}, "other_relaxed_structures": [{"binding": "2 of its C are each bonded to 1 Si of the surface; 2 of its C are each bonded to 1 Ti of the surface.", "closest_bonds": ["adsorbate C (which had bonds to 2 C and 1 H) to surface Si, 2.02 Å", "adsorbate C (which had bonds to 2 C and 1 H) to surface Si, 2.02 Å"], "energy_from_the_same_zero_eV": -0.58}], "structure": {"about": "In Å, from the slab's nearest atom, with z along the outward normal.", "cell_ang": [[12.547, 0.0, 0.0], [-1.763, 12.492, 0.0], [0.0, 0.0, 27.0]], "adsorbate": ["C -0.08 -2.26 3.41", "C 0.56 -1.09 3.02", "C -0.18 0.07 2.76", "C -1.57 0.04 2.89", "C -2.21 -1.13 3.26", "C -1.47 -2.28 3.52", "H 0.49 -3.15 3.62", "H 1.64 -1.06 2.94", "H 0.34 1.00 2.53", "H -2.14 0.95 2.73", "H -3.29 -1.15 3.37", "H -1.97 -3.20 3.82"], "nearest_atoms_of_the_slab": ["Ti 0.00 0.00 0.00", "Si -2.69 0.72 -0.14", "Si 1.92 1.93 -0.03", "Si 2.76 -0.45 -0.03", "Si -0.87 2.70 0.00", "Si 0.87 -2.45 -0.10", "Si -1.65 -2.38 -0.11", "Ti -4.33 -1.66 -0.11", "Ti -3.60 3.13 -0.10", "Ti 3.55 -3.12 -0.09"]}}, "as_the_other_functionals_relaxed_it": {"rev-vdW-DF2": {"lattice_longer_by_percent": 0.6, "binding": "1 of its C is bonded to 1 Ti of the surface.", "bond_from_its_C_to_Ti_ang": 2.75}}, "orbital_levels_from_the_vacuum_eV": {"about": "An empty level within 1.2 eV of the vacuum is left out.", "r²SCAN+rVV10": {"free_adsorbate": {"highest_filled": -6.51}}}, "runs_below": "They are those on the slab with its adsorbate, and any that ran out of memory. The references' had like inputs, and are left out with their warnings. The first steps were stopped after six on purpose, which the DFT code can call a failure.", "run_times": ["relaxations with a learned potential, and not DFT (108 atoms): 26 s on one shared H100.", "search for poses with the learned potential PET-MAD-S 1.6.0 and D3 (108 atoms): 1,540 s on 16 vCPUs (AMD EPYC).", "r²SCAN+rVV10 first steps from several poses in the DFT code, 3 runs (108 atoms): 638 to 1,407 s each on 8 vCPUs (AMD EPYC).", "r²SCAN+rVV10 relaxation, 3 runs (108 atoms): 952 to 1,263 s each on 8 vCPUs (AMD EPYC).", "r²SCAN+rVV10 single point, 3 runs (108 atoms): 252 to 381 s each on 16 vCPUs (AMD EPYC).", "rev-vdW-DF2 relaxation (108 atoms): 853 s on 8 vCPUs (AMD EPYC).", "rev-vdW-DF2 single point (108 atoms): 81 s on 16 vCPUs (AMD EPYC).", "vdW-DF2 relaxation (108 atoms): 2,044 s on 8 vCPUs (AMD EPYC).", "vdW-DF2 single point (108 atoms): 96 s on 16 vCPUs (AMD EPYC).", "optB88-vdW relaxation (108 atoms): 1,532 s on 8 vCPUs (AMD EPYC).", "optB88-vdW single point (108 atoms): 88 s on 16 vCPUs (AMD EPYC)."]}